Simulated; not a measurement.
{"formula": "LaCuZnP2", "space_group": "P3m1", "property": "Raman spectrum", "method": {"name": "harmonic modes at Γ, from force constants, Born charges and Raman tensors by perturbation theory in r²SCAN, with Placzek's formula for a powder's areas at 532 nm and 300 K, off resonance", "program": "The DFT code, with our own scripts for the modes, their symmetries and their areas", "known_error": "In our tests on 40 insulators, half of 110 measured Raman lines were met within 1.4%, and nine in ten within 7%."}, "notes": ["Strongest means of largest area. Widths aren't calculated, and a narrow line may stand taller.", "Only a few kinds of bond are examined in naming a mode's motion, so it may also stretch others.", "Copper's filled 3d levels lie too high in r²SCAN, which often makes the gap far too narrow, so the electrons' response may be several times too large.", "Stability away from Γ wasn't calculated."], "caution": "Some of these results are doubtful; see the notes after them.", "structure": {"cell": {"a": 4.055, "c": 6.789}, "sites": [["La", "1a", 0, 0, 0], ["Cu", "1b", "1/3", "2/3", 0.349], ["Zn", "1c", "2/3", "1/3", 0.6084], ["P", "1b", "1/3", "2/3", 0.7153], ["P", "1c", "2/3", "1/3", 0.2556]], "relaxed_in": "r²SCAN", "starting_structure": "a calculated one from the Alexandria database"}, "values": {"lines_allowed_by_symmetry": 8, "strongest_line_cm-1": null, "strongest_line_percent_of_area": null, "strongest_line_efficiency_1e-9_per_cm_per_sr": null, "total_efficiency_1e-9_per_cm_per_sr": null, "lines": [{"frequency_cm-1": 74, "symmetry": "E", "area_percent_of_strongest": null, "kinetic_energy_and_motion": "Zn 47%, Cu 35%, P 17%"}, {"frequency_cm-1": 106, "symmetry": "E", "area_percent_of_strongest": null, "kinetic_energy_and_motion": "La 50%, Cu 35%"}, {"frequency_cm-1": 120, "symmetry": "A1", "area_percent_of_strongest": null, "kinetic_energy_and_motion": "Cu 75%, Zn 18%"}, {"frequency_cm-1": 177, "symmetry": "A1", "area_percent_of_strongest": null, "kinetic_energy_and_motion": "La 48%, Zn 46%"}, {"frequency_cm-1": 220, "symmetry": "A1", "area_percent_of_strongest": null, "kinetic_energy_and_motion": "P 80%; stretches Cu–P and Zn–P"}, {"frequency_cm-1": 239, "symmetry": "E", "area_percent_of_strongest": null, "kinetic_energy_and_motion": "P 82%; stretches Cu–P"}, {"frequency_cm-1": 266, "symmetry": "E", "area_percent_of_strongest": null, "kinetic_energy_and_motion": "P 82%, Zn 15%; stretches Zn–P"}, {"frequency_cm-1": 331, "symmetry": "A1", "area_percent_of_strongest": null, "kinetic_energy_and_motion": "P 96%; stretches Zn–P"}], "optical_modes_by_where_symmetry_allows_them": {"Raman and infrared": "4A1 + 4E"}, "mean_electronic_permittivity": 16.01}, "ground_state": {"method": "r²SCAN", "program": "dft", "energy_above_hull_meV_per_atom": 0, "magnetic_order": "none"}, "notes_on_the_results": {"notes": ["In r²SCAN the crystal has almost no gap, so any laser would be in resonance. So the lines' areas are unsettled, and nothing that rests on them counts as a value.", "By the unsettled areas, the line of largest area, at 177 cm⁻¹ and of symmetry A1, has an efficiency of 31986 × 10⁻⁹ per cm and steradian, and 36% of the area of all the transverse lines. Together, they have 88179 × 10⁻⁹ per cm and steradian.", "The line at 74 cm⁻¹ is 99% as strong as the strongest, so a small error could make them change places.", "In the vibration at 177 cm⁻¹, with the largest move of an atom taken as 0.1 Å, the first-order changes of length include −0.03 to +0.07 Å for Zn–P (2.40 to 2.45 Å long, and changing most at 2.40), −0.02 to 0.00 Å for Cu–P (2.43 to 2.49 Å long, and changing most at 2.49) and −0.05 to +0.06 Å for La–P (2.91 to 3.04 Å long).", "For the three strongest lines by the unsettled areas, the sites with at least 15% of the kinetic energy are: La (48%) and Zn (46%) in the A1 line at 177 cm⁻¹; Zn (47%) and Cu (35%) in the E line at 74 cm⁻¹; P2 (72%) and P1 (24%) in the A1 line at 331 cm⁻¹. An element's sites are numbered in the structure's order.", "With a least direct gap of only 0.99 eV in r²SCAN, the Raman strengths are rough, and in our test a gap of 1.2 eV gave ZnO the wrong strongest line. They grow fast as a gap narrows, so any error in the gap shows in them, and a laser of 2.33 eV that is near the real gap, or above it, gives other strengths, by resonance.", "Polar modes are given at their transverse frequencies, with only the Raman area that is scattered within about 15 cm⁻¹ of those. Their longitudinal and oblique waves scatter at other frequencies, up to 339 cm⁻¹, and are left out of the lines, the total and the shares.", "The remaining notes are on the crystal's structure and ground state.", "In r²SCAN, a gap as narrow as this crystal's is often half the real one, or less."]}, "run_times": {"this_property": ["r²SCAN DFPT Γ-point phonons, permittivity and Born charges with their ground state (5 atoms, 288 k-points, further k-points of its own for the field's response): 29 s on 16 vCPUs (AMD EPYC).", "r²SCAN DFPT Raman tensors and χ⁽²⁾ with their ground state (5 atoms, 144 k-points, 1,008-point k-mesh for the density and further k-points of its own for the field's response): 4.9 min on 16 vCPUs (AMD EPYC).", "Together these used 86 vCPU-minutes."]}}